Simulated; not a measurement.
{"formula": "CsYMnBr6", "space_group": "P312", "property": "effective masses", "method": {"name": "r²SCAN+U+rVV10 without spin–orbit coupling or phonons, as the bare bands' conductivity masses, averaged over each edge's carriers at 300 K", "program": "The DFT code and BoltzTraP2 26.3.1"}, "notes": ["A carrier's mass is the harmonic mean over directions.", "The distance to the next band is the least at one k-point, among the states within 0.1 eV of the edge.", "A density-of-states mass is that of one band with both spins which would hold as many carriers.", "The moments are held in their order, which a real crystal may have lost at 300 K. Another order, even of nearly the same energy, can halve or double a heavy mass.", "These masses can depend strongly on the U, and with the same U two codes differed by a quarter in one of our tests. Real carriers in such a crystal may hop as small polarons, which are left out.", "Coordinates of k are in the reciprocal axes of the conventional cell.", "The remaining notes are on the crystal's structure and ground state.", "In our tests on five chlorides and bromides, the gap in r²SCAN with a U was up to 1.5 eV too narrow.", "r²SCAN+U+rVV10 can choose the wrong magnetic order, or give one to a crystal that really has none."], "caution": "Some of these results are doubtful; see the notes after them.", "structure": {"cell": {"a": 7.061, "c": 8.051}, "sites": [["Cs", "1a", 0, 0, 0], ["Y", "1d", "1/3", "2/3", 0.5], ["Mn", "1f", "2/3", "1/3", 0.5], ["Br", "6l", 0.3731, 0.0101, 0.3029]], "relaxed_in": "r²SCAN+U+rVV10 (U = 1.7 eV on Mn)", "starting_structure": "a calculated one from the Alexandria database"}, "values": {"electron_mass_mₑ": 2.3, "electron_masses_by_direction_mₑ": {"in the ab plane": 1.7, "along c": 7.6}, "electron_density_of_states_mass_mₑ": 1.4, "effective_density_of_conduction_states_at_300_K_per_cm3": 4.1e+19, "conduction_bottom_at": "near k = (0, 0, 0.03)", "distance_to_the_next_conduction_band_of_its_spin_eV": 0.04, "distance_to_the_conduction_bottom_of_the_other_spin_eV": 0.06, "hole_mass_mₑ": 7.5, "hole_masses_by_direction_mₑ": {"in the ab plane": 6.4, "along c": 12}, "hole_density_of_states_mass_mₑ": 6.5, "effective_density_of_valence_states_at_300_K_per_cm3": 4.2e+20, "valence_top_at": "near k = (0, 0, 0.03)", "distance_to_the_next_valence_band_of_its_spin_eV": 0.0, "distance_to_the_valence_top_of_the_other_spin_eV": 0.62}, "ground_state": {"method": "r²SCAN+U+rVV10", "program": "dft", "energy_above_hull_meV_per_atom": 43, "magnetic_order": "ferromagnetic", "kind_of_order_is_decided_in_this_method": false}, "notes_on_the_results": {"notes": ["The remaining notes are on the crystal's structure and ground state.", "The magnetic order is undecided, since the lowest states are too close to rank with confidence. The spins lie 7.1 Å or more apart and hardly couple, so they would be paramagnetic at all but the lowest temperatures.", "The gap depends on the order: in r²SCAN+U+rVV10 and on the same k-points, another state, with opposed spins and no net moment, has a gap that is 0.13 eV wider."], "on_the_method": {"known_error": "We have no test on magnets or on bands as narrow as its holes', whose masses depend strongly on the functional and the U, and whose real carriers often hop as small polarons."}}, "run_times": {"this_property": ["r²SCAN+U+rVV10 single point with band energies, 6 runs (9 atoms, 192 k-points, spin-polarised): from 13 s (bands at 1 k-point) to 92 s (bands at 165 k-points) on 16 vCPUs (Intel Xeon), summing to 4.9 min.", "BoltzTraP2, band interpolation and Boltzmann transport (9 atoms, 9 bands, 192 irreducible k-points): 5 s on 4 vCPUs (AMD EPYC).", "Together these used 79 vCPU-minutes."]}}